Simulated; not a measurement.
{"formula": "Ca6NiBi2", "space_group": "P-62m", "property": "orbital make-up of the electronic states", "method": {"name": "r²SCAN+rVV10, with Löwdin's projections of the states", "program": "our DFT code", "known_error": "In our tests on 61 crystals, our DFT code and VASP agreed within 0.05 eV on a centre and 1 point on a share nine times in ten, but another choice of orbitals often changes a share by 10 to 60% of itself, and typically moves a centre by 0.1 eV, or by 0.3 for an early metal's d and 0.7 for a metal's p."}, "notes": ["Our DFT code projects the states on free atoms' orbitals, made orthogonal by Löwdin's method, and our own script averages over energy, so counts and shares are approximate.", "The values leave out spin–orbit coupling.", "The remaining notes are on the crystal's structure and ground state.", "Without spin–orbit coupling, the gap in r²SCAN+rVV10 of a compound of Pb, Bi or Po can be far wider than the real one, as it is in PbTe and Bi₂Te₃.", "r²SCAN+rVV10 can choose the wrong magnetic order, or give one to a crystal that really has none."], "caution": "The crystal's structure or ground state is in some doubt; see the notes after the results.", "values": {"filled_shells": null, "shares_of_the_band_edges_percent": null}, "structure": {"cell": {"a": 8.327, "c": 4.556}, "sites": [["Ca", "3f", 0.4029, 0, 0], ["Ca", "3g", 0.7597, 0, 0.5], ["Ni", "1a", 0, 0, 0], ["Bi", "2d", "1/3", "2/3", 0.5]], "relaxed_in": "r²SCAN+rVV10", "starting_structure": "a calculated one from the Alexandria database"}, "ground_state": {"method": "r²SCAN+rVV10", "program": "our DFT code", "energy_above_hull_meV_per_atom": 75, "magnetic_order": "antiferromagnetic"}, "notes_on_the_results": {"notes": ["A run for this analysis departs from the ground state's: a moment differs by 0.34 μB and the bands overlap by at least 0.15 eV where they had a gap of 0.10, though this report still divides filled states from empty ones at the valence-band top. So one of the two isn't converged, or they are in different states. For that reason its figures, which follow, don't count as the crystal's values. Filled states per atom, of the shells that this analysis covers, with their centre, and in brackets their mean energies around the 10% and the 90% mark: Ni 3d, 9.1 electrons at −1.26 eV (−1.40 to −1.16); Bi 6s, 1.9 electrons at −10.95 eV (−11.15 to −9.14); Bi 6p, 5.0 electrons at −2.42 eV (−3.53 to −1.00). Energies are from the valence-band top, and states are counted down to −12 eV, or −17 for Bi 6s and Bi 6p. A shell may have gaps between its marks, and a little weight in a distant band can pull either one far out.", "A run for this analysis departs from the ground state's: a moment differs by 0.34 μB and the bands overlap by at least 0.15 eV where they had a gap of 0.10, though this report still divides filled states from empty ones at the valence-band top. So one of the two isn't converged, or they are in different states. For that reason its figures, which follow, don't count as the crystal's values. States within 0.3 eV of the valence-band top: 48% Ca 3d, 8% Bi 6p, 3% Ni 3d and 40% in other orbitals. The highest filled state itself is 40% Ca 3d, 3% Ni 3d and 57% in other orbitals. The d shell of Ca is wide enough to take in part of its neighbours' states, so its share can be too high. States within 0.3 eV of the conduction-band bottom: 53% Ca 3d, 6% Bi 6p, 4% Ni 3d and 36% in other orbitals. The lowest empty state itself is 45% Ca 3d, 6% Ni 3d, 1% Bi 6p and 48% in other orbitals. The analysis covers only Ca 3d, Ni 3d, Bi 6s and Bi 6p, so any other shell, such as the s of Ca and Ni, counts among the other orbitals, however large its part.", "The remaining notes are on the crystal's structure and ground state.", "In its magnetic order, a distortion strains the crystal by up to 1.0% and shifts atoms by up to 0.07 Å, which is averaged out in the structure that is given."]}, "run_times": {"this_property": ["Our DFT code, r²SCAN+rVV10 single point with density of states, 4 runs (18 atoms, 4×4×4 k-mesh, 8×8×8 k-mesh for the density of states, spin-polarised): 9.5 to 12 min each on 16 vCPUs (AMD EPYC), summing to 43 min.", "Our DFT code, r²SCAN+rVV10 single point with density of states, 4 runs (18 atoms, 6×6×6 k-mesh, 8×8×8 k-mesh for the density of states, spin-polarised): 9.1 to 9.6 min each on 32 vCPUs (AMD EPYC), summing to 37 min.", "Together these used 31 vCPU-hours.", "Of these, the runs added for the analysis of the shells (methods run: r²SCAN+rVV10) used 15 vCPU-hours.", "Of these, the runs added for the analysis of the band edges (methods run: r²SCAN+rVV10) used 16 vCPU-hours.", "A calculation may also rest on runs that weren't added for it."]}}